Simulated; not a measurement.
{"formula": "Ca2YNi6Zn9", "space_group": "P6/mmm", "property": "orbital make-up of the electronic states", "method": {"name": "r²SCAN, with Löwdin's projections of the states", "program": "our DFT code", "known_error": "In our tests on 61 crystals, our DFT code and VASP agreed within 0.05 eV on a centre and 1 point on a share nine times in ten, but another choice of orbitals often changes a share by 10 to 60% of itself, and typically moves a centre by 0.1 eV, or by 0.3 for an early metal's d and 0.7 for a metal's p."}, "notes": ["Our DFT code projects the states on free atoms' orbitals, made orthogonal by Löwdin's method, and our own script averages over energy, so counts and shares are approximate.", "A shell's centre is the mean energy of the middle 80% of its filled states, over all its element's atoms, and its marks are the means around their 10% and 90% points. Its count includes its share of the bonds, so a formally empty shell has one too.", "In our tests against measurement (in arXiv:1505.05245 and arXiv:2007.11150), r²SCAN put the d states of Zn and Cd 1.6 to 3.2 eV too high.", "Energies are from the Fermi level, and states are counted down to −12 eV, or −17 for Y 4d and Zn 3d. A shell may have gaps between its marks, so its centre is a mean and needn't be a level. Weight in a distant band can pull a mark far out, and the centre too.", "Densities of states are of both spins, and are converged to about 5%, except beside narrow peaks and in dips. Those at the Fermi level are averaged over about 0.1 eV, so beside a steep edge they take in its tail.", "The empty d shell of Ca is projected on for the shares, and not for the counts.", "The d shells of Ca and Y are wide enough to take in part of the neighbours' states, so their weight in the filled states and at the Fermi level can be too high."], "caution": "Some of these results are doubtful; see the notes after them.", "values": {"filled_shells": {"Y 4d": {"electrons_per_atom": 2.5, "centre_eV": -3.0, "lower_mark_eV": -6.5, "upper_mark_eV": -0.6}, "Ni 3d": {"electrons_per_atom": 9.1, "centre_eV": -1.91, "lower_mark_eV": -3.0, "upper_mark_eV": -1.1}, "Zn 3d": {"electrons_per_atom": 10.0, "centre_eV": -7.5, "lower_mark_eV": -7.9, "upper_mark_eV": -7.0}}, "states_at_the_fermi_level_per_eV_per_atom": 0.54, "mean_states_per_eV_per_atom_in_ranges_from_the_fermi_level": {"−1.5 to 0 eV": 0.72, "−0.3 to 0 eV": 0.43, "0 to 0.3 eV": 0.6, "0 to 1.5 eV": 0.45}, "shares_at_the_fermi_level_percent": {"Ni 3d": 37, "Ca 3d": 9, "Y 4d": 6, "Zn 3d": 1, "the rest": 47}, "states_at_the_fermi_level_per_eV_per_atom_of_its_element": {"Ca 3d": 0.43, "Y 4d": 0.58, "Ni 3d": 0.59, "Zn 3d": 0.013}}, "structure": {"cell": {"a": 8.814, "c": 4.106}, "sites": [["Ca", "2c", "1/3", "2/3", 0], ["Y", "1b", 0, 0, 0.5], ["Ni", "6m", 0.1802, 0.3604, 0.5], ["Zn", "3g", 0.5, 0, 0.5], ["Zn", "6j", 0.2899, 0, 0]], "relaxed_in": "r²SCAN", "starting_structure": "a guess, made by putting other elements into another crystal's structure, and relaxing or resizing it with learned potentials"}, "ground_state": {"method": "r²SCAN", "program": "our DFT code", "energy_above_hull_meV_per_atom": 0, "magnetic_order": "none"}, "notes_on_the_results": {"notes": ["Within 1.5 eV of the Fermi level the density of states, per eV and atom and averaged over about 0.1 eV, is highest (2.45) at the lower end of that range. Within 1.5 eV of the Fermi level it is lowest (0.30) at +1.25 eV.", "The rest of the states lies in shells that aren't named, such as most elements' outer s, or in no orbital, as between the atoms. At the Fermi level it is so large that the named shells are a poor description. Most metals' empty p shells aren't projected on, so their neighbours' counts and shares take in part of that weight."]}, "run_times": {"this_property": ["Our DFT code, r²SCAN single point with density of states, 2 runs (18 atoms, 225 k-points, 1,296-point k-mesh for the density of states): 28 to 31 s each on 16 vCPUs (AMD EPYC).", "Of these, the runs added for the analysis of the shells (methods run: r²SCAN) used 8.3 vCPU-minutes.", "Of these, the runs added for the analysis of the Fermi level (methods run: r²SCAN) used 7.5 vCPU-minutes.", "A calculation may also rest on runs that weren't added for it."]}}